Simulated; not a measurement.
{"formula": "RhRuTaO6", "space_group": "P4_2nm", "property": "a calculation that gave no result", "of": {"calculation": "magnetocrystalline anisotropy", "settings": {"functional": "r2SCAN", "self-consistent": false}}, "method": {"name": "magnetocrystalline anisotropy, for the crystal as relaxed in r²SCAN", "program": "dft"}, "notes": ["The remaining notes are on the crystal's structure and ground state.", "The magnetic orders were compared without spin–orbit coupling, which is strong on Ru, and can change which is lowest.", "r²SCAN can choose the wrong magnetic order, or give one to a crystal that really has none."], "caution": "The crystal's structure or ground state is in some doubt; see the notes after the results.", "structure": {"cell": {"a": 4.651, "c": 9.143}, "sites": [["Rh", "2a", 0, 0, 0], ["Ru", "2a", 0, 0, 0.3379], ["Ta", "2a", 0, 0, 0.6671], ["O", "4c", 0.1949, 0.1949, 0.1704], ["O", "4c", 0.1977, 0.1977, 0.5067], ["O", "4c", 0.202, 0.202, 0.83]], "relaxed_in": "r²SCAN", "starting_structure": "a calculated one from the Alexandria database"}, "ground_state": {"method": "r²SCAN", "program": "dft", "energy_above_hull_meV_per_atom": 25, "magnetic_order": "antiferromagnetic"}, "notes_on_the_results": {"notes": ["The anisotropy is not settled, since the spins' response to spin–orbit coupling could not be solved in second variation. Self-consistent runs, which don't need that response, weren't made.", "The remaining notes are on the crystal's structure and ground state.", "Without a U, the gap in r²SCAN of a compound with moments on an open d shell can be several times too narrow."]}, "run_times": {"this_calculation": ["r²SCAN single point with force-theorem magnetic anisotropy, stopped by an error (36 atoms, 32 k-points, spin-polarised): 81 s on 16 vCPUs (AMD EPYC).", "r²SCAN single point (36 atoms, 32 k-points, spin-polarised): 72 s on 4 vCPUs (AMD EPYC).", "pymatgen, Ewald sums of magnetic dipoles: 1 s on 4 vCPUs (AMD EPYC).", "Together these used 26 vCPU-minutes."]}}